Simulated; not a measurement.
{"formula": "YZn2Ga3", "space_group": "P-1", "property": "orbital make-up of the electronic states", "method": {"name": "r²SCAN, with Löwdin's projections of the states", "program": "our DFT code", "known_error": "In our tests on 61 crystals, our DFT code and VASP agreed within 0.05 eV on a centre and 1 point on a share nine times in ten, but another choice of orbitals often changes a share by 10 to 60% of itself, and typically moves a centre by 0.1 eV, or by 0.3 for an early metal's d and 0.7 for a metal's p."}, "notes": ["Our DFT code projects the states on free atoms' orbitals, made orthogonal by Löwdin's method, and our own script averages over energy, so counts and shares are approximate.", "A shell's centre is the mean energy of the middle 80% of its filled states, over all its element's atoms, and its marks are the means around their 10% and 90% points. Its count includes its share of the bonds, so a formally empty shell has one too.", "In our tests against measurement (in arXiv:1505.05245 and arXiv:2007.11150), r²SCAN put the d states of Zn and Cd 1.6 to 3.2 eV too high.", "Energies are from the Fermi level, and states are counted down to −17 eV. A shell may have gaps between its marks, so its centre is a mean and needn't be a level. Weight in a distant band can pull a mark far out, and the centre too.", "Densities of states are of both spins, and are converged to about 5%, except beside narrow peaks and in dips. Those at the Fermi level are averaged over about 0.1 eV, so beside a steep edge they take in its tail.", "The rest of the states lies in shells that aren't named, such as most elements' outer s, or in no orbital, as between the atoms. Most metals' empty p shells aren't projected on, so their neighbours' counts and shares take in part of that weight.", "The d shell of Y is wide enough to take in part of the neighbours' states, so its weight in the filled states and at the Fermi level can be too high."], "values": {"filled_shells": {"Y 4d": {"electrons_per_atom": 2.1, "centre_eV": -2.4, "lower_mark_eV": -7.2, "upper_mark_eV": -0.4}, "Zn 3d": {"electrons_per_atom": 9.9, "centre_eV": -7.74, "lower_mark_eV": -8.2, "upper_mark_eV": -7.3}, "Ga 4s": {"electrons_per_atom": 1.2, "centre_eV": -6.72, "lower_mark_eV": -10.0, "upper_mark_eV": -2.1}, "Ga 4p": {"electrons_per_atom": 2.6, "centre_eV": -3.33, "lower_mark_eV": -8.0, "upper_mark_eV": -0.7}}, "states_at_the_fermi_level_per_eV_per_atom": 0.26, "mean_states_per_eV_per_atom_in_ranges_from_the_fermi_level": {"−1.5 to 0 eV": 0.39, "−0.3 to 0 eV": 0.29, "0 to 0.3 eV": 0.24, "0 to 1.5 eV": 0.29}, "shares_at_the_fermi_level_percent": {"Ga 4p": 51, "Y 4d": 29, "Ga 4s": 6, "Zn 3d": 1, "the rest": 13}, "states_at_the_fermi_level_per_eV_per_atom_of_its_element": {"Y 4d": 0.46, "Zn 3d": 0.01, "Ga 4s": 0.032, "Ga 4p": 0.27}}, "structure": {"cell": {"a": 6.121, "b": 6.079, "c": 6.135, "alpha": 83.07, "beta": 79.74, "gamma": 84.74}, "sites": [["Y", "2i", 0.2146, 0.3555, 0.2132], ["Zn", "2i", 0.0797, 0.1932, 0.7708], ["Zn", "2i", 0.4996, 0.1169, 0.8111], ["Ga", "2i", 0.1915, 0.8925, 0.4949], ["Ga", "2i", 0.2463, 0.7954, 0.9182], ["Ga", "2i", 0.334, 0.4995, 0.6544]], "relaxed_in": "r²SCAN", "starting_structure": "a calculated one from the Alexandria database"}, "ground_state": {"method": "r²SCAN", "program": "our DFT code", "energy_above_hull_meV_per_atom": 90, "magnetic_order": "none"}, "notes_on_the_results": {"notes": ["Within 1.5 eV of the Fermi level the density of states, per eV and atom and averaged over about 0.1 eV, is highest (0.49) at −1.35 eV. Within 1.5 eV of the Fermi level it is lowest (0.17) at +0.80 eV."]}, "run_times": {"this_property": ["Our DFT code, r²SCAN single point with density of states (12 atoms, 6×6×6 k-mesh, 11×11×11 k-mesh for the density of states): 2.2 min on 16 vCPUs (Intel Xeon)."]}}